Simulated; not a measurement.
{"film": "amorphous In–Ga–Zn oxide (In:Ga:Zn = 3:1:1)", "defect": "an oxygen vacancy", "method": "Plane-wave PAW DFT in VASP 6.6.1, with the potentials In_d, Ga_d_GW, Zn, O and H, at 450 eV, in a periodic amorphous cell of about 72 metal atoms, made self-consistent at the one k-point (¼, ¼, ¼). Each run begins with a rough one in PBEsol, which in a charged cell gives a BRMIX warning, as it starts from neutral atoms. Every run is a single point at a structure that r²SCAN relaxed in our DFT code, in a cell that a learned potential had quenched. A defect's structure is a minimum from a search about one site. It needn't be the lowest there, nor its charge the stable one. The cell has one defect for about 100 O, and a uniform background cancels any charge. Its O are matched to the perfect film's by the least movement, which also names any vacant site, and a distance from the defect is from the nearest of that site and its H. r²SCAN and LAK are meta-GGAs, and HSE06 is a screened hybrid. A shift is a core electron's binding energy, as XPS sees it, less its element's mean in the perfect cell. An initial-state shift has no hole, and is that of the depth of r²SCAN's 1s level, for the metals too. A shift with the hole comes from the cost in total energy of taking an electron from one atom's O 1s, In 3d, Ga 2p or Zn 2p shell and out of the cell, while the valence electrons relax, without spin, and the atoms and the other core electrons are held. That cost less the 1s level's depth is set against its mean over eight O, or two atoms of that metal, drawn at random from the perfect cell, and the difference is added to the initial-state shift. A defect's cell is aligned with the perfect one on the levels of the half of the atoms that lie furthest from the defect. The atoms described are any hydroxyl's O, the nearest metal to any H on metal and, where electrons are trapped, the nearby metal or pair of metals whose spheres gain most s electrons in r²SCAN. Beside an H, those must also match the metals that hold the electrons in our DFT code. If that leaves no O or no metal, the most changed one is added, which is that within 4 Å whose 1s level the defect moves most, up or down. In, Ga and Zn count as bonded to O within 2.65, 2.35 and 2.5 Å, and to H within 2.45, 2.2 and 2.25, and H to O within 1.3.", "film's_making": "The film is modelled by 8 cubic, periodic and stoichiometric cells of 168 atoms, with no surface and no hydrogen of their own. A learned potential cooled each from a melt, at 10 K/ps from 1,900 to 700 K, at no pressure. r²SCAN relaxed the cells to zero pressure, though a cube keeps a shear stress of about 1 GPa, and aged them: it put a vacancy (neutral, and +2) or a proton at each O, or a hydride beside each metal atom, relaxed, undid that and relaxed again, and kept any form that was over 0.04 eV lower with no O–O or metal–metal bond. A wider search can still find lower ones. A sputtered or ALD film isn't made so, and its structure may differ.", "known_errors": "An initial-state shift can have the wrong sign beside a defect: in our first 450 or so defects, r²SCAN's hole added 0.4 to 1.0 eV at a hydroxyl, and took 0.3 to 1.0 eV from a metal with trapped electrons, 0.2 ± 0.1 from a hydride's metal and 0.1 ± 0.2 from an O beside a vacancy. Beside a charged defect that was alone, with no free carriers, the shifts would be roughly 0.2 eV higher for each positive charge and lower for each negative one, which can be 100% of them, and that isn't added. The few drawn atoms leave the zero of the shifts with a hole unsure by about 0.04 eV, or 8% of a shift of 0.5 eV. In five defects' cells, a cutoff of 600 eV or four k-points moved r²SCAN's shifts by at most 0.01 eV, or 2% of their mean size. Between gases, such shifts were within about 5% of those of PySCF with all electrons, though each metal had only two or three gases. No larger cell was tried, and no second code has repeated a film.", "lab_check": "Against hydroxyls' measured O 1s shifts in eight crystalline hydroxides and oxyhydroxides, r²SCAN's were 14% (0.16 eV) off on average, mostly too small, which passes our bar of 25%. LAK's and HSE06's were 12% off. In amorphous InGaZnO₄, ZnGa₂O₄ and ZnAl₂O₄, seven separations of O 1s from a metal's line, less the same in that metal's own oxide, were 92% (0.23 eV) off in r²SCAN, which misses that bar, though the sources themselves scatter by 0.1 to 0.3 eV. The shifts of metal–metal bonds in GaSe and InSe had the right sign and were 33% too small, but are too few for a test. No shift at a vacancy or a hydride was checked.", "series": "XPS shifts: oxygen vacancies in amorphous In–Ga–Zn oxide (In:Ga:Zn = 3:1:1)", "cell": {"name": "cell 1, site 127", "atoms_with_no_defect": "In42 Ga14 Zn14 O98", "side_Å": 13.01, "film's_density_g/cm³": 6.27}, "charge": "0", "metals_about_the_vacant_site_in_the_perfect_film": "InGa2", "atoms_within_4_Å_of_the_defect_or_described_below,_by_their_numbers_in_this_cell,_xyz_in_Å": "the vacant site: 0.00 0.00 0.00; Ga 46: 1.54 0.29 0.01; In 5: -0.36 -1.58 0.32; O 127: 0.82 2.06 -0.79; Ga 51: -0.65 1.49 -1.79; O 120: -2.20 1.14 -0.90; Zn 60: -2.28 0.87 1.02; O 148: -2.36 -1.10 0.84; O 115: -0.89 1.87 1.95; O 160: 0.01 0.18 -2.86; O 126: 2.00 1.39 1.52; O 139: 2.51 -1.61 0.66; O 81: -1.50 -2.12 -1.66; O 90: 2.78 0.04 -1.42; In 15: 0.51 3.19 1.04; In 13: 0.55 1.05 3.25; In 16: -3.16 -0.75 -1.19; O 157: 0.07 -2.65 2.41; O 163: 0.09 -3.66 0.05; O 94: 1.61 -0.79 3.54", "about_this_form": ["A wider search in r²SCAN has since found a lower form at this site and charge."], "atoms": [{"line": "O 1s of atom 127", "is": "the most changed O within 4 Å", "neighbours_(and_how_many_O_each_metal_has)": "Ga at 1.86 Å (4 O), Ga at 2.06 Å (4 O), In at 2.18 Å (6 O), In at 2.33 Å (6 O)", "from_the_defect_Å": 2.35, "in_the_perfect_film": "Ga at 1.91 Å (5 O), Ga at 2.08 Å (5 O), In at 2.18 Å (6 O), In at 2.19 Å (6 O)", "moved_from_there_Å": 0.19, "initial-state_shift_in_r²SCAN_eV": 0.57, "of_which_the_change_from_the_perfect_film_eV": 0.37, "shift_with_the_hole_eV": {"r²SCAN": 0.53, "LAK": 0.52, "HSE06": 0.53}}, {"line": "In 3d of atom 5", "is": "a metal with a share of the trapped electrons", "neighbours": "O at 2.13, 2.14, 2.34 and 2.39 Å; nearest metal Ga at 2.68 Å", "from_the_defect_Å": 1.66, "in_the_perfect_film": "O at 2.02, 2.07, 2.08, 2.21 and 2.24 Å; nearest metal In at 3.16 Å", "moved_from_there_Å": 0.4, "s_electrons_gained_in_r²SCAN": 0.12, "initial-state_shift_in_r²SCAN_eV": 0.26, "of_which_the_change_from_the_perfect_film_eV": 0.36, "shift_with_the_hole_eV": {"r²SCAN": -0.28, "LAK": -0.27, "HSE06": -0.32}}, {"line": "Ga 2p of atom 46", "is": "a metal with a share of the trapped electrons", "neighbours": "O at 1.91, 1.93, 2.06 and 2.23 Å; nearest metal In at 2.68 Å", "from_the_defect_Å": 1.56, "in_the_perfect_film": "O at 1.82, 1.88, 1.89, 2.08 and 2.12 Å; nearest metal Ga at 2.95 Å", "moved_from_there_Å": 0.28, "s_electrons_gained_in_r²SCAN": 0.08, "initial-state_shift_in_r²SCAN_eV": 0.52, "of_which_the_change_from_the_perfect_film_eV": 0.36, "shift_with_the_hole_eV": {"r²SCAN": 0.01, "LAK": -0.01, "HSE06": 0.02}}], "other_atoms_within_4_Å": {"columns": "the atom (and its neighbours), its distance from the defect in Å, its initial-state shift in r²SCAN, and the change in that from the perfect film, in eV", "rows": ["Ga 51 (4 O, was 5 O) 2.42 -0.04 0.15", "O 120 (InGaZn) 2.63 -0.10 0.20", "Zn 60 (4 O) 2.64 0.01 0.16", "O 148 (In2GaZn) 2.74 -0.21 -0.01", "O 115 (In2Zn2) 2.84 0.60 0.07", "O 160 (In2Ga) 2.87 -0.26 0.16", "O 126 (In2GaZn) 2.87 0.38 0.00", "O 139 (In2Ga2) 3.05 0.33 -0.23", "O 81 (In4) 3.08 -0.21 0.05", "O 90 (In3Ga) 3.12 0.22 -0.12", "In 15 (6 O) 3.39 0.11 0.08", "In 13 (5 O) 3.45 0.43 -0.03", "In 16 (6 O) 3.46 -0.08 -0.01", "O 157 (In3) 3.59 -0.12 -0.19", "O 163 (In4) 3.67 -0.01 -0.17", "O 94 (In2GaZn) 3.97 0.71 -0.11"]}, "initial-state_shifts_in_r²SCAN_of_the_cell's_97_O": {"mean_change_from_the_perfect_film_of_the_12_within_4_Å_eV": 0.0, "greatest_eV": {"here": 0.93, "at_the_same_sites_in_the_perfect_film": 0.86}, "number_over_+0.8_eV": {"here": 1, "at_the_same_sites_in_the_perfect_film": 3}}, "mean_seconds_for_one_hole_on_16_vCPUs,_with_the_last_two_starting_from_r²SCAN's_orbitals": {"the start in PBEsol": 315, "r²SCAN": 524, "LAK": 627, "HSE06": 3274}, "run_times": ["r²SCAN ground state, with core levels and field gradients, in VASP, 2 runs (167 to 168 atoms): 529 to 650 s each on 16 vCPUs (Intel Xeon).", "single points with a core hole in r²SCAN, then LAK, then HSE06, in VASP, 3 runs (167 atoms): 4,512 to 5,141 s each on 16 vCPUs (AMD EPYC).", "LAK ground state, with core levels and field gradients, in VASP (167 atoms): 517 s on 16 vCPUs (Intel Xeon).", "HSE06 ground state, with core levels and field gradients, in VASP (167 atoms): 3,761 s on 16 vCPUs (AMD EPYC)."]}